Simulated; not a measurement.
{"formula": "Sr2ZnWO6", "space_group": "P2_1/c", "property": "point defect", "of": {"defect": "Zn vacancy"}, "method": {"name": "HSE06 supercell at one k-point, with the atoms held where r²SCAN left them after a search in PBEsol, and corrected for its size", "program": "VASP 6.6.1, with our DFT code for the band gap and the permittivities, and pydefect 0.10.1 for the correction"}, "notes": ["Charges from +4 to −2 were calculated, in a supercell of 80 atoms whose images lie 11.2 Å apart. There, at one mean-value k-point, away from Γ, VASP relaxed 46 defect structures with PBEsol, and then, with r²SCAN, the best at each charge that the defect held. A relaxation stops, often at its first step in the second functional, once it is predicted to gain under 4 meV more in the first or 8 meV in the second, and that gain is counted. One that runs out of steps may have up to 50 meV left. The size correction (after Kumagai and Oba) uses a static permittivity of 25 to 32 by axis.", "Only the nearest neighbours are listed, so longer bonds may be left out.", "In such a compound of W, HSE06's gap may be too wide as well as too narrow, and the levels' depths err with it.", "The remaining notes are on the crystal's structure and ground state.", "In a wide-gap oxide of Ti, V, Nb, Ta, Mo or W, the gap in r²SCAN is typically 0 to 15% below the measured edge of absorption, by our tests.", "With spin–orbit coupling a gap in r²SCAN is usually too narrow, so it needn't be nearer the real one than the gap without."], "caution": "Some of these results are doubtful; see the notes after them.", "values": {"host_band_gap_eV": 4.58, "stable_charges": null, "transition_levels": [{"charges": "+4/+2", "above_valence_band_eV": 1.12, "below_conduction_band_eV": 3.46}, {"charges": "+2/+1", "above_valence_band_eV": 1.15, "below_conduction_band_eV": 3.43}, {"charges": "+1/-2", "above_valence_band_eV": null, "below_conduction_band_eV": null}]}, "structure": {"cell": {"a": 5.627, "b": 5.607, "c": 9.713, "beta": 125.35}, "sites": [["Sr", "4e", 0.2524, 0.017, 0.7495], ["Zn", "2a", 0, 0, 0], ["W", "2d", 0.5, 0, 0.5], ["O", "4e", 0.2077, 0.0063, 0.2609], ["O", "4e", 0.2666, 0.7173, 0.0273], ["O", "4e", 0.3125, 0.2373, 0.0279]], "relaxed_in": "r²SCAN", "starting_structure": "a measured one from the Crystallography Open Database"}, "ground_state": {"method": "r²SCAN", "program": "our DFT code", "energy_above_hull_meV_per_atom": 0, "magnetic_order": "none"}, "notes_on_the_results": {"notes": ["The perfect crystal gains by a distortion that a defect or a carrier set off in another calculation, so it is probably unstable at 0 K, and these numbers are for the undistorted form.", "VASP then ran HSE06 on seven of the defect's structures and on the perfect cell, with the atoms held. Those are the states that were stable in r²SCAN or might become so, and the hybrid hasn't tested any other charge. The valence-band top is the perfect cell's highest level, moved by r²SCAN's step from its k-point to the true top, and the gap of 4.6 eV is HSE06's by our DFT code. These values leave out spin–orbit coupling, which narrows the ground state's gap by 0.10 eV.", "The study in r²SCAN has these doubts. The closed shell at a charge of 0 came out unstable beside a stable open one, from whose structure it wasn't started. So a lower form or spin of it may have been missed, and its energy and levels aren't settled. The hybrid ran only on its structures, so a level beside a charge of 0 isn't settled here either.", "A hybrid can put a charge's structures and spins in another order than r²SCAN does, and tends to favour bonds between anions. So any other one that r²SCAN had relaxed was to be repeated too, if by r²SCAN's differences of energy it would come within 0.2 eV of being stable in HSE06, or within 0.8 eV where it has more such bonds than r²SCAN's choice. That added one run, at a charge of +1, but that changes none of the stable states.", "As the Fermi level rises through the gap, the defect's charge seems to go from +4 to +2, then +1, then −2. (+4/+2) lies 1.12 eV above the valence-band top and 3.46 eV below the conduction-band bottom. It takes more than one electron at once (negative U), and there the charge +3 lies 0.40 eV higher. (+2/+1) lies 1.15 eV above the valence-band top and 3.43 eV below the conduction-band bottom. (+1/−2) isn't settled, and came out 1.17 eV above the valence-band top and 3.41 eV below the conduction-band bottom. It takes more than one electron at once (negative U), and there the charge 0 lies 0.60 eV higher and −1 lies 0.41 eV higher.", "At a charge of −2, its 6 nearest O (at first 2.09 Å away) move about 0.1 Å outwards. At a charge of +1, with one unpaired electron and 91% of the atoms' spin on two O, one O atom nearby moves 1.5 Å, and then has 1 O at 1.35 Å. At a charge of +2, one O atom nearby moves 1.9 Å, and then has 2 O at 1.47 Å. At a charge of +4, one O atom nearby moves 2.0 Å, into the empty site, and then has 2 O at 1.44 Å, while one other O atom moves 1.5 Å, and 4 atoms have between them formed 3 O–O bonds of 1.44 Å.", "At a charge of +3, HSE06 leaves a force of 1.9 eV/Å, net of any in the perfect cell, on an atom of a localised state that misses being stable by 0.40 eV, so that state might gain up to some tenths of an eV by relaxing.", "Where this defect's charge is +4, +3, +2 or +1, an atom has left its site, or a carrier lies some way off, so the defect has no clear centre. The size correction's point charge is then put at whichever of several places, among the defect's parts, makes the correction largest. One point charge describes so extended a defect only roughly, so those energies and their levels are less sure.", "At a charge of +4 and +3 at least one starting structure didn't settle, or rearranged the whole cell, and is left out. At a charge of 0 or above, the vacancy's holes can bond the anions around it in many ways. So further starting structures brought those anions together, or moved one towards the empty site. The most promising new structures, if any, were also relaxed in r²SCAN, and count where it finds them clearly lower. A still lower one isn't ruled out."], "on_the_method": {"known_error": "This sort of defect wasn't checked systematically, but donors' levels deeper than 0.1 eV were 0.3 eV from measured ones on average, and anion vacancies' 0.5 eV."}}, "run_times": {"this_property": ["Our DFT code, r²SCAN single point (20 atoms, 36 k-points): 8 s on 4 vCPUs (AMD EPYC 9R45).", "Our DFT code, HSE06 single point with band energies (20 atoms, 24 k-points, bands at 6 k-points): 1.9 min on 16 vCPUs (AMD EPYC).", "Our DFT code, r²SCAN single point with band energies (20 atoms, 80 k-points, bands at 4 k-points): 14 s on 4 vCPUs (AMD EPYC).", "Our DFT code, r²SCAN DFPT Γ-point phonons, permittivity and Born charges with their ground state (20 atoms, 36 k-points, further k-points of its own for the field's response): 29 s on 16 vCPUs (AMD EPYC).", "pydefect, finite-size charge corrections, 53 runs: 2 to 4 s each on 4 vCPUs, summing to 2.0 min.", "Its runs, timed or not, include those on the perfect crystal, and the semilocal search for the defect's structures."]}}